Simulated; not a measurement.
{"fragment": "BH2", "formula": "BH2", "covered_by": "Me-amd*, 4 in the cell, or 2.5 a nm²", "abbreviations": {"Me-amd": "N,N'-dimethylacetamidinate, C4H9N2"}, "face": "Ir(111)", "about": "Part of a network of reactions for the thermal atomic layer deposition of Ir on itself. The slab was cut from the crystal at rev-vdW-DF2's lattice (a = 3.859 Å), and is 11.1 Å thick, with its lowest 67% of atoms held. In rev-vdW-DF2's tests of this slab with Cl, CO and an adatom, a finer k-mesh than the energies' moved an energy of adsorption by up to 0.02 eV (1.0%), a wider cell (where the site was the same) by 0.05 eV (2.3%), and more held layers by 0.06 eV (2.9%), where the percentages are of those energies' mean size.", "method": "Plane-wave PAW DFT in our DFT code. rev-vdW-DF2 made the structures and vibrations, from starts that learned potentials proposed, and r²SCAN+rVV10, optB88-vdW and RPBE are single points on those structures. optB88-vdW is close kin to rev-vdW-DF2, so their agreement shows little. RPBE has no dispersion, so it binds large fragments too weakly, to the slab and to each other. A star marks what is adsorbed. Energies are electronic, with no zero-point energy unless they say so. PET-MAD ran with D3 dispersion. The slab is Ir150, with its lowest 100 atoms held, in a cell of 1.61 nm² by 30 Å, with a dipole correction. Its k-mesh is 2×2 shifted for structures and 3×3 shifted for energies, which are extrapolated from a Gaussian smearing of 0.2 eV. Each energy had a search for lower electronic states. rev-vdW-DF2's also tested for a magnet, and the other methods have spin only where it found one. In a bond or a structure the slab's atoms are marked (s) and the layer's (l), and z is from the slab's highest atom under the layer alone. Atoms count as bonded within 1.22 times the sum of their covalent radii plus 0.1 Å, and hollows of different stacking aren't told apart. Wavenumbers are with the slab held still, so by the reduced mass the stretch of a bond to one of its atoms is too low, by up to about half where that atom is much the lighter. The layer is held still too, so the stretch of a heavy atom's bond to one of its light atoms can be several times too low. The layer's copies are spectators, and whatever the equation names is added to them. Every structure has that same count, which stay whole on the slab but are arranged anew, and its energy is taken against the layer alone, as its own search arranged it, which needn't be the lowest way. What is added can squeeze the spectators into the rest of a small cell, which can cost more than on a wide face at this coverage. Only a metal atom that is added, bare or in a complex, may bond to spectators, and not if one of its ligands is their like. Any other bond to one counts as another species, and so as another step. Whether such a layer would form, or last at a process's temperature, isn't tested here.", "the_layer_alone_in_rev-vdW-DF2": {"copies_by_their_bonds": {"N to 1 Ir (×2)": 4}}, "known_errors": ["Against 9 binding energies of H, O and small molecules on Ru, Rh and Ir, derived from measurements, the mean absolute error was 0.33 eV (29% of the mean size) in rev-vdW-DF2, 0.49 (43%) in r²SCAN+rVV10, 0.33 (29%) in optB88-vdW and 0.29 (25%) in RPBE. In rev-vdW-DF2, all of them were too strong. RPBE's error is mostly that of NH₃ and two alkanes, which it binds too weakly or not at all. In rev-vdW-DF2, 7 differences between them of over 0.2 eV (0.61 on average) were 25% off, and 100% had the right sign. So rev-vdW-DF2 missed our pass mark (0.2 eV and 25%, with differences under 50% off and 85% right in sign). Trends between faces are barely tested. No measured case had a halogen, a precursor or a large ligand, or was on Mo or a compound.", "That check is of clean faces. Among spectators only two values were checked, water's binding among O on Ru and CO's barrier to burning among O on Rh (with 0.44 of a layer, against the measured 0.5), and the mean absolute error was 0.18 eV (20% of the mean size) in rev-vdW-DF2, 0.33 (37%) in r²SCAN+rVV10, 0.18 (21%) in optB88-vdW and 0.27 (30%) in RPBE. These are too few for a pass.", "A lower arrangement may exist. A fragment that is no step's reactant has seldom had such a start.", "Of 161 random states and tops on covered faces, a search twice as long from another seed found one lower by over 0.1 eV for 29 (18%), by 1.12 eV at most, and only a higher one for 25. It found one for 1 of the 2 that had none.", "In 14 random cases with no spin in the narrower cells, VASP's r²SCAN+rVV10 gave the saddles' heights over their two ends within 0.008 eV of this program's on average (1.0% of their mean size), and 0.04 eV at worst."], "search": "The learned potential PET-MAD relaxed 73 starts, and then 32 changes to the lowest. Some were set aside, as it broke up (39 starts); a spectator broke up (18 starts). Another learned potential relaxed the lowest again. DFT relaxed 4 of the proposed structures.", "reaction": "BH3(g) → BH2* + 0.5 H2(g)", "its_energy_eV": {"covered": {"rev-vdW-DF2": -2.11, "r²SCAN+rVV10": -2.42, "optB88-vdW": -1.86, "RPBE": -1.39, "range": "1.03 eV, 53% of their mean size (0.56 eV without RPBE)", "signs": "agree"}, "clean": {"rev-vdW-DF2": -2.28, "r²SCAN+rVV10": -2.62, "optB88-vdW": -2.03, "RPBE": -1.75}}, "rise_from_the_clean_face_eV": {"rev-vdW-DF2": 0.17, "r²SCAN+rVV10": 0.2, "optB88-vdW": 0.16, "RPBE": 0.36, "range": "0.20 eV, 90% of their mean size (0.04 eV without RPBE)", "signs": "agree"}, "in_rev-vdW-DF2": {"bonded": "B to 3 Ir; H to 1 Ir (×2)", "bonded_on_the_clean_face": "B to 3 Ir; H to 1 Ir (×2)", "bonds_to_the_slab_Å": {"B1–Ir(s)": [2.05, 2.1, 2.1], "H2–Ir(s)": [1.8], "H3–Ir(s)": [1.85]}, "own_bonds_Å": {"B1–H2": 1.35, "B1–H3": 1.33}, "bader_charge_e": 0.05, "bader_charges_e": {"B1": 0.75, "H2": -0.34, "H3": -0.36}, "work_function_eV": {"the_layer_alone": 3.1, "with_it": 3.08}, "wavenumbers_cm-1": "395 447 481 536 640 705 1010 1758 1810", "to_the_nearest_spectators_Å": ["H2–H(l) 2.26", "H2–H(l) 2.32", "B1–H(l) 2.68"], "structure_Å": "B1 0.00 0.00 1.21; H2 -0.01 1.26 1.69; H3 1.04 -0.65 1.72; Ir(s) -1.40 -0.79 -0.06; Ir(s) 0.04 1.67 -0.06; Ir(s) 1.45 -0.82 -0.08; H(l) -1.24 2.36 3.24; H(l) 1.37 2.31 3.24; H(l) -0.59 -1.74 3.17"}, "notes": ["Some of the clean face's values are from a cell of another width."], "run_times": ["a search for a fragment's layers with the learned potential PET-MAD (270 atoms): 10,262 s on 16 vCPUs (AMD EPYC).", "anneals by molecular dynamics, and relaxations with a learned potential, and not DFT (210 atoms): 48 s on one shared H100.", "relaxations with a learned potential, and not DFT, 2 runs (210 to 213 atoms): 1 s each on one shared H100.", "rev-vdW-DF2 relaxation of a slab in our DFT code, 8 runs (210 to 213 atoms): 426 to 680 s each on 16 vCPUs (AMD EPYC, Intel Xeon).", "rev-vdW-DF2 single point on a slab in our DFT code, with a search for lower electronic states, 2 runs (210 to 213 atoms): 907 to 1,086 s each on 32 vCPUs (AMD EPYC, Intel Xeon).", "a search for a fragment's poses with the learned potential PET-MAD (153 atoms): 206 s on 16 vCPUs (Intel Xeon).", "a search for a fragment's poses among spectators with the learned potential PET-MAD (213 atoms): 1,446 s on 16 vCPUs (Intel Xeon).", "r²SCAN+rVV10 single point on a slab in our DFT code, with a search for lower electronic states, 2 runs (210 to 213 atoms): 465 to 612 s each on 32 vCPUs (AMD EPYC, Intel Xeon).", "optB88-vdW single point on a slab in our DFT code, with a search for lower electronic states, 2 runs (210 to 213 atoms): 166 to 194 s each on 32 vCPUs (AMD EPYC, Intel Xeon).", "RPBE single point on a slab in our DFT code, with a search for lower electronic states, 2 runs (210 to 213 atoms): 130 to 217 s each on 32 vCPUs (AMD EPYC, Intel Xeon).", "rev-vdW-DF2 single point on a slab in our DFT code, with a search for lower electronic states (210 atoms): 254 s on 16 vCPUs (Intel Xeon).", "rev-vdW-DF2 force constants of an adsorbate by finite differences in our DFT code (213 atoms): 2,087 s on 16 vCPUs (Intel Xeon)."]}